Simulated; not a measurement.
{"formula": "La3IrAu2", "space_group": "C2/m", "property": "Mössbauer parameters", "of": {"nucleus": "197Au"}, "method": {"name": "r²SCAN", "program": "dft", "known_error": "Those of linear gold(I) were 11 to 38% too small, and those of square-planar gold(III) up to 1.9 mm/s off, most of all where the measured one is near zero."}, "notes": ["Spin–orbit coupling is left out, which can move the gradients at and beside Ir and Au. In our tests it moved some heavy elements' by next to nothing, and Bi's in Bi₂Se₃ by over half.", "The line was fitted to shifts from −1.47 to +2.45 mm/s, so one outside that range may be further off."], "structure": {"cell": {"a": 7.486, "b": 12.859, "c": 7.542, "beta": 108.9}, "sites": [["La", "4i", 0.2831, 0, 0.7806], ["La", "8j", 0.2439, 0.3221, 0.7666], ["Ir", "4g", 0, 0.3309, 0], ["Au", "2a", 0, 0, 0], ["Au", "2d", 0, 0.5, 0.5], ["Au", "4h", 0, 0.1524, 0.5]], "relaxed_in": "r²SCAN", "starting_structure": "a calculated one from the Alexandria database"}, "values": {"sites": {"Au1": {"isomer_shift_mm_per_s": null, "quadrupole_splitting_mm_per_s": 0.3, "Vzz_1e21_V_per_m2": 2.65, "asymmetry": 0.55, "Vzz_axis": "at 20° to its shortest bond (to La)"}, "Au2": {"isomer_shift_mm_per_s": null, "quadrupole_splitting_mm_per_s": 0.87, "Vzz_1e21_V_per_m2": 7.85, "asymmetry": 0.52, "Vzz_axis": "towards a neighbouring La"}, "Au3": {"isomer_shift_mm_per_s": null, "quadrupole_splitting_mm_per_s": 0.61, "Vzz_1e21_V_per_m2": 5.65, "asymmetry": 0.26, "Vzz_axis": "at 46° to its shortest bond (to La)"}}}, "ground_state": {"method": "r²SCAN", "program": "dft", "energy_above_hull_meV_per_atom": 33, "magnetic_order": "none"}, "notes_on_the_results": {"notes": ["The parameters are for atoms at rest. Velocities are for the γ ray of 77.3 keV. The splitting has the sign of eQVzz, for the ground level's tabulated quadrupole moment Q of +547 mb (Stone, IAEA, INDC(NDS)-0833, 2021). A site's number counts its element's sites in the structure's order.", "At Au1 the isomer shift comes out as +9.15 mm/s.", "At Au2 the isomer shift comes out as +9.05 mm/s.", "At Au3 the isomer shift comes out as +8.89 mm/s.", "By Löwdin's projections in the DFT code, Au1's d orbitals hold 9.62 electrons, and dxy + dx²−y² − (dxz + dyz)/2 − dz² is +0.02, with z along the axis of Vzz; Au2's d orbitals hold 9.63 electrons, and dxy + dx²−y² − (dxz + dyz)/2 − dz² is +0.02, with z along the axis of Vzz; Au3's d orbitals hold 9.63 electrons, and dxy + dx²−y² − (dxz + dyz)/2 − dz² is +0.02, with z along the axis of Vzz. These counts move charge from anions to cations, so they compare only between sites with like neighbours, and to about 0.03 electron. A positive imbalance makes Vzz more positive, but uneven p orbitals, which aren't counted, often outweigh it.", "The isomer shift is against a source in Pt, from the density at the nucleus by a straight line that is fitted to the measured shifts of 12 sites. It misses those by nearly a fifth of their range, so the shift isn't given as a value."]}, "run_times": {"this_property": ["r²SCAN single point with electric field gradients (12 atoms, 576 k-points): 51 s on 16 vCPUs (Intel Xeon).", "r²SCAN single point with electric field gradients on a coarser k-mesh as a check (12 atoms, 256 k-points): 60 s on 4 vCPUs (Intel Xeon).", "r²SCAN single point (12 atoms, 256 k-points): 27 s on 16 vCPUs (AMD EPYC).", "Together these used 25 vCPU-minutes."]}}